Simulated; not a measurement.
{"formula": "K2Te3", "space_group": "Pnma", "property": "point defect", "of": {"defect": "Se on Te's site", "site": ["Te", "4c", 0.0169, 0.25, 0.696]}, "method": {"name": "HSE06 supercell at one k-point, with the atoms held where r²SCAN+rVV10 left them after a search in PBEsol, and corrected for its size", "program": "VASP 6.6.1, with our DFT code for the band gap and the permittivities, and pydefect 0.10.1 for the correction"}, "notes": ["Charges from +2 to −2 were calculated, in a supercell of 60 atoms whose images lie 10.1 Å apart. There, at one mean-value k-point, away from Γ, VASP relaxed 18 defect structures with PBEsol, and then, with r²SCAN+rVV10, the best at each charge that the defect held. A relaxation stops, often at its first step in the second functional, once it is predicted to gain under 4 meV more in the first or 8 meV in the second, and that gain is counted. One that runs out of steps may have up to 50 meV left. The size correction (after Kumagai and Oba) uses a static permittivity of 5 to 20 by axis. Of three sites it is on the one that is lowest at a charge of 0, by 0.00 and 0.23 eV in PBEsol. Its other charges were started only there, and on another site its levels may differ.", "An electron that might trap itself beside it wasn't sought. Only the nearest neighbours are listed, so longer bonds may be left out.", "The remaining notes are on the crystal's structure and ground state.", "Without spin–orbit coupling, a narrow gap in r²SCAN+rVV10 of a compound of Sb, Te, Hg or Tl can be too wide as well as too narrow."], "caution": "The crystal's structure or ground state is in some doubt; see the notes after the results.", "values": {"host_band_gap_eV": 1.26, "stable_charges": [0], "transition_levels": []}, "structure": {"cell": {"a": 15.983, "b": 10.077, "c": 4.569}, "sites": [["K", "8d", 0.1232, 0.0296, 0.2199], ["Te", "4c", 0.0169, 0.25, 0.696], ["Te", "4c", 0.2392, 0.25, 0.7915], ["Te", "4c", 0.3767, 0.25, 0.1882]], "relaxed_in": "r²SCAN+rVV10", "starting_structure": "a measured one from the Crystallography Open Database"}, "ground_state": {"method": "r²SCAN+rVV10", "program": "our DFT code", "energy_above_hull_meV_per_atom": 0, "magnetic_order": "none"}, "notes_on_the_results": {"notes": ["VASP then ran HSE06 on three of the defect's structures and on the perfect cell, with the atoms held. Those are the states that were stable in r²SCAN or might become so, and the hybrid hasn't tested any other charge. The valence-band top is the perfect cell's highest level, moved by r²SCAN's step from its k-point to the true top, and the gap of 1.3 eV is HSE06's by our DFT code. These values leave out spin–orbit coupling, which narrows the ground state's gap by 0.02 eV.", "The defect is neutral at every Fermi level, with no level found in the gap. No positive state was found to be stable in the gap. No negative state was found to be stable in the gap (though the crossing (0/−1) lies only 0.23 eV inside the conduction band).", "Counting from the valence-band top, the study from r²SCAN+rVV10's energies, in the same gap, has no level in the gap.", "At a charge of 0, it has 1 Te at 2.63 Å, where Te had 1 Te at 2.85 Å.", "The remaining notes are on the crystal's structure and ground state.", "Learned potentials relaxed some other structures of this formula and put them higher, and DFT didn't calculate them, so one may still be lower."], "on_the_method": {"known_error": "This sort of defect wasn't checked systematically, but donors' levels deeper than 0.1 eV were 0.3 eV from measured ones on average, and anion vacancies' 0.5 eV."}}, "run_times": {"this_property": ["Our DFT code, r²SCAN single point, 2 runs (20 atoms): 26 s (60 k-points) and 32 s (16 k-points) on 4 vCPUs.", "Our DFT code, r²SCAN single point with band energies, 2 runs (20 atoms, 36 k-points): 34 s (bands at 26 k-points) and 93 s (bands at 73 k-points) on 4 vCPUs (Intel Xeon 6975P-C).", "Our DFT code, HSE06 single point with band energies (20 atoms, 20 k-points, bands at 4 k-points): 6.3 min on 32 vCPUs (Intel Xeon).", "Our DFT code, r²SCAN single point with band energies (20 atoms, 32 k-points, bands at 4 k-points): 49 s on 4 vCPUs (Intel Xeon Platinum 8488C).", "Our DFT code, r²SCAN DFPT Γ-point phonons, permittivity and Born charges with their ground state (20 atoms, 36 k-points, 312-point k-mesh for the density and further k-points of its own for the field's response): 23 s on one H100 GPU.", "pydefect, finite-size charge corrections, 19 runs: 2 to 4 s each on 4 vCPUs (AMD EPYC), summing to 56 s.", "Its runs, timed or not, include those on the perfect crystal, and the semilocal search for the defect's structures."]}}